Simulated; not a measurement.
{"formula": "Li4Y3BiSe8", "space_group": "R-3m", "property": "Bader charges", "method": {"name": "r²SCAN, with Bader's analysis of the density", "program": "our DFT code", "known_error": "In our tests on over 100 crystals, our DFT code's and VASP's mean charges of an element differed by 0.01 e in the median, and by about 0.3 e at most, in perchlorates, where our DFT code's match a calculation with all the electrons."}, "notes": ["Sites are numbered by element in the order of the structure's list, and are given only where an element's atoms differ by 0.05 e or more.", "A Bader charge is not an oxidation state: in a salt it's usually smaller, and in an alloy it also counts how the atoms share the space.", "Our own script averages the atoms' charges, and gives any maximum of the density on a bond between two like atoms of a non-metal or metalloid to those atoms.", "The values leave out spin–orbit coupling.", "The remaining notes are on the crystal's structure and ground state.", "Without spin–orbit coupling, the gap in r²SCAN of a compound of Pb, Bi or Po can be far wider than the real one, as it is in PbTe and Bi₂Te₃.", "With spin–orbit coupling a gap in r²SCAN is usually too narrow, so it needn't be nearer the real one than the gap without."], "values": {"mean_charges_e": {"Li": 0.91, "Y": 1.97, "Bi": 1.2, "Se": -1.34}, "charges_of_unlike_sites_e": {"Se1": -1.44, "Se2": -1.31}, "mean_basin_volumes_Å3": {"Li": 4.1, "Y": 15.1, "Bi": 22.4, "Se": 36.5}}, "structure": {"cell": {"a": 8.167, "c": 19.551}, "sites": [["Li", "3a", 0, 0, 0], ["Li", "9e", 0.5, 0, 0], ["Y", "9d", 0.5, 0, 0.5], ["Bi", "3b", 0, 0, 0.5], ["Se", "6c", 0, 0, 0.25], ["Se", "18h", 0.1641, 0.8359, 0.0817]], "relaxed_in": "r²SCAN", "starting_structure": "a calculated one from the Alexandria database"}, "ground_state": {"method": "r²SCAN", "program": "our DFT code", "energy_above_hull_meV_per_atom": 4, "magnetic_order": "none"}, "run_times": {"this_property": ["Our DFT code, r²SCAN single point with Bader charges (16 atoms, 5×5×5 k-mesh): 25 s on 4 vCPUs (AMD EPYC)."]}}